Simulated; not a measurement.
{"property": "core-level binding energies and their shifts (XPS)", "surface": "bare Cu(111)", "species": "PF3 (phosphorus trifluoride), adsorbed whole. Its P is bonded to 1 Cu of the surface.", "structure_from": "r²SCAN+rVV10 in our DFT code relaxed it, after a search with a learned potential. It's the lowest structure found in which the adsorbate stays whole, and its reactions, which may lead lower, weren't searched for. In that functional it lies at -1.04 eV from the clean slab and the free adsorbate.", "series": ["Core levels after adsorption of compounds of P on bare Cu(111), changing the ligands", "Core levels after adsorption of the compounds MF3 on bare Cu(111), changing the central atom M", "Core levels after adsorption of PF3 on the metals, nitrides and oxides that meet in selective deposition, changing the surface"], "slab": "The slab was cut from the bulk crystal, with 4 atomic layers. The lowest 2 are held at the bulk's places. Here its cell has 64 Cu, P and 3 F in all, on 0.88 nm², which makes 1.14 of the added species per nm².", "definition": "A binding energy is the energy that takes one electron out of that atom's core shell, with the other electrons relaxed and the nuclei held, as in the main line of an X-ray photoelectron spectrum (XPS). It counts from the Fermi level. For a shift from a gas, the clean face's work function is added. A shift is this line less the other, so that a positive one is a higher binding energy. Its initial-state part is the change in the depth of the shell's Kohn–Sham level without a hole, and its final-state part is the rest, which is negative where the hole is better screened. Satellites, multiplets and vibrations are left out.", "method": "Plane-wave PAW DFT in VASP 6.6.1, in r²SCAN, RPBE and PBEsol, all on that one structure, with a cutoff of 450 eV, real-space projectors, Gaussian smearing of 0.15 eV, a shifted 4×4 mesh, and the Coulomb kernel cut off across the vacuum. The PAW files are Cu, P_GW and F. Each energy is the difference of two self-consistent total energies, with and without the hole (ΔSCF). The hole is spherical and has no spin, and the rest of the core is frozen. The runs have no spin. The electron goes to the Fermi level. Our own classical correction, for a charge and its mirror image with the calculated dipole, takes out the repulsion of the hole's periodic images. Charges are Bader's, from critic2, and count the hole's own. They're only a rough guide to a shift, since a hole makes its atom's basin swell, and the border between two atoms of one element moves easily. So a species' gain of Bader electrons overstates what the hole draws from the slab, most of all where its atom is bonded to the surface. A bond here is a distance within about 0.4 Å of the sum of two covalent radii.", "scale": "The calculation gives only differences, so each functional is made to match one measured line of each element, which no shift depends on: P 2p3/2 at 137.04 eV in PH3 gas (our estimate from the 136.87 eV of Perry et al., 1974, on a later calibration); F 1s at 694.31 eV in HF gas (as given by Beach, 1985); Cu 2p3/2 at 932.7 eV from the Fermi level in copper (as given by the X-Ray Data Booklet).", "known_errors": "Our lab check was on faces of metals, clean and with atoms or small molecules. r²SCAN missed 19 measured shifts of the substrate's own top atoms by 0.07 eV on average, or 20% of their mean size (RPBE by 0.06 eV and PBEsol by 0.06 eV), and by 0.1 at most, and had the right sign in 15 of the 15 of 0.2 eV or more. It missed 34 binding energies by 0.20 eV on average, or 0.05% (RPBE by 0.26 eV and PBEsol by 0.27 eV), and by 0.7 at most. In a change of those from one species or surface to another it missed by 0.29 eV, or 23% of the changes' mean size. That met our own marks. It had no case like this one, with such a species on this sort of substrate, so these values' errors may be larger. On the molecules by which we chose the PAW files, r²SCAN's shifts differed on average from those of all-electron PySCF, whose whole core relaxes, by 0.25 eV for P (7%; 6 molecules; 0.10 eV in the final-state part alone), 0.03 eV for F (3%; 8 molecules; 0.01 eV in the final-state part alone) and 0.09 eV for Cu (16%; 3 molecules; 0.10 eV in the final-state part alone). In tests on Al, Cu or Ru, a line moved by 0.02 eV on average and 0.07 at most with the holes twice as far apart, at the same coverage (6 holes, in PBEsol); by 0.01 eV on average and 0.02 at most with a finer k-mesh (6 holes, in PBEsol); by 0.04 eV on average and 0.14 at most with a cutoff of 600 eV and exact projectors (6 holes, in r²SCAN). At the top of a tall species the holes' distance moved one by 0.11 eV. No thicker slab of a metal was tested. No shift of a surface species from a free molecule was checked against measurements, and such a one also has the error of the face's vacuum level. The lines are for this coverage, and include the field of the species in the other cells. In three PBEsol tests outside metals, a quarter of the coverage moved a line by 0.14 to 0.37 eV, or 14 to 27% of the species' change to the vacuum level. A line also depends on its structure: bonds 0.02 Å shorter moved one molecule's Hf 4f by 0.22 eV.", "substrate": {"about": "Its own lines are of a hole in a supercell of 64 atoms of the bulk crystal, at the slab's calculated lattice. The scales' crystals have lattices of their own, so even a pure metal's line can differ a little from the one that sets its scale.", "binding_energy_eV": {"Cu 2p3/2": {"r²SCAN": 932.8, "RPBE": 932.81, "PBEsol": 932.81}}, "clean_face's_work_function_eV": {"r²SCAN": 4.85, "RPBE": 4.61, "PBEsol": 4.92}, "work_function_with_the_species_in_r²SCAN_eV": 4.81}, "lines": [{"line": "P 2p3/2", "atom": "P1", "which_is": "P in PF3, bonded to 3 F, and to Cu of the surface", "atoms_like_it_with_itself": 1, "bond_lengths_ang": {"F": [1.56, 1.56, 1.56], "surface Cu": [2.14]}, "height_over_the_clean_face's_outermost_heavy_atom_ang": 2.2, "binding_energy_eV": {"r²SCAN": 134.0, "RPBE": 133.78, "PBEsol": 133.73}, "shifts": [{"from": "free PF3's P bonded to 3 F", "eV": {"r²SCAN": -2.99, "RPBE": -3.14, "PBEsol": -2.96}, "initial-state_part_in_r²SCAN_eV": 1.03, "final-state_part_in_r²SCAN_eV": -4.02}], "in_r²SCAN": {"bader_charge_without_and_with_the_hole_e": [2.4, 2.08], "species'_gain_of_bader_electrons_with_the_hole": 0.92, "correction_for_the_hole's_images_already_included_eV": -0.01}}, {"line": "F 1s", "atom": "F2", "which_is": "F in PF3, bonded to P", "atoms_like_it_with_itself": 3, "bond_lengths_ang": {"P": [1.56]}, "height_over_the_clean_face's_outermost_heavy_atom_ang": 3.0, "binding_energy_eV": {"r²SCAN": 687.16, "RPBE": 687.01, "PBEsol": 687.0}, "shifts": [{"from": "free PF3's F bonded to P", "eV": {"r²SCAN": -2.1, "RPBE": -2.27, "PBEsol": -2.14}, "initial-state_part_in_r²SCAN_eV": 0.58, "final-state_part_in_r²SCAN_eV": -2.68}], "in_r²SCAN": {"bader_charge_without_and_with_the_hole_e": [-0.81, -0.06], "species'_gain_of_bader_electrons_with_the_hole": 0.6, "correction_for_the_hole's_images_already_included_eV": -0.09}}, {"line": "Cu 2p3/2", "atom": "Cu3", "which_is": "surface Cu bonded to 9 Cu, and to P of the species", "atoms_like_it_with_itself": 1, "bond_lengths_ang": {"Cu": "2.54 to 2.55", "species P": [2.14]}, "height_over_the_clean_face's_outermost_heavy_atom_ang": 0.1, "binding_energy_eV": {"r²SCAN": 933.44, "RPBE": 933.43, "PBEsol": 933.43}, "shifts": [{"from": "the substrate's own line", "eV": {"r²SCAN": 0.64, "RPBE": 0.62, "PBEsol": 0.62}, "initial-state_part_in_r²SCAN_eV": 0.91, "final-state_part_in_r²SCAN_eV": -0.27}], "in_r²SCAN": {"bader_charge_without_and_with_the_hole_e": [-0.01, 0.47], "correction_for_the_hole's_images_already_included_eV": 0.0}}], "agreement_of_the_functionals": {"shifts_whose_sign_they_agree_on": 3, "shifts_whose_sign_they_disagree_on": 0, "their_mean_span": "0.12 eV, or 7% of the shifts' mean size"}, "clean_face's_top_atoms'_binding_energies_in_r²SCAN_eV": ["Cu bonded to 9 Cu, 0.0 Å deep: 932.48", "Cu bonded to 12 Cu, 2.0 Å deep: 932.77"], "structure": {"about": "In Å, with z along the outward normal. The atoms with lines are numbered, and the rest of the species and the slab's nearest atoms follow.", "cell_ang": [[10.07, 0.0, 0.0], [-5.035, 8.721, 0.0], [0.0, 0.0, 20.0]], "atoms": ["P1 0.00 0.00 0.00", "F2 -1.36 -0.02 0.77", "Cu3 -0.01 0.00 -2.14", "F 0.70 -1.16 0.76", "F 0.66 1.19 0.76", "Cu -1.25 0.72 -4.25", "Cu 1.26 -2.20 -2.25", "Cu -1.28 2.20 -2.24", "Cu 2.53 0.00 -2.24", "Cu 1.26 2.21 -2.24", "Cu -1.28 -2.19 -2.24", "Cu -2.55 0.00 -2.24", "Cu 0.00 -1.44 -4.25", "Cu 1.25 0.72 -4.25", "Cu 0.00 2.90 -4.26", "Cu -2.51 -1.45 -4.26"]}, "run_times": ["the ground state of a slab in VASP, in PBEsol and then RPBE and then r²SCAN (68 atoms): 2,301 s on 16 vCPUs (Intel Xeon).", "a core hole of a slab in VASP, in PBEsol and then RPBE and then r²SCAN, 3 runs (68 atoms): 1,679 to 2,365 s each on 16 vCPUs (AMD EPYC, Intel Xeon)."]}